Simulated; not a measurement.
{"formula": "NaPbBrF2", "space_group": "P4mm", "property": "orbital make-up of the electronic states", "method": {"name": "r²SCAN, with Löwdin's projections of the states", "program": "our DFT code", "known_error": "In our tests on 61 crystals, our DFT code and VASP agreed within 0.05 eV on a centre and 1 point on a share nine times in ten, but another choice of orbitals often changes a share by 10 to 60% of itself, and typically moves a centre by 0.1 eV, or by 0.3 for an early metal's d and 0.7 for a metal's p."}, "notes": ["Our DFT code projects the states on free atoms' orbitals, made orthogonal by Löwdin's method, and our own script averages over energy, so counts and shares are approximate.", "A shell's centre is the mean energy of the middle 80% of its filled states, over all its element's atoms, and its marks are the means around their 10% and 90% points. Its count includes its share of the bonds, so a formally empty shell has one too.", "What a shell has below the lowest energy that is counted, as in the 2s bands of N, O and F, is left out, so its count can be short.", "Energies are from the valence-band top, and states are counted down to −12 eV, or −17 for Pb 6s. A shell may have gaps between its marks, so its centre is a mean and needn't be a level. Weight in a distant band can pull a mark far out, and the centre too.", "The shares of the highest filled and the lowest empty state are means over any states that are degenerate with them. Those within 0.3 eV can differ, since a flatter band nearby can outweigh that state.", "The rest of the states lies in shells that aren't named, such as most elements' outer s, or in no orbital, as between the atoms. Most metals' empty p shells aren't projected on, so their neighbours' counts and shares take in part of that weight.", "These states are calculated without spin–orbit coupling, which would split Br 4p and Pb 6p.", "The remaining notes are on the crystal's structure and ground state.", "Without spin–orbit coupling, the gap in r²SCAN of a halide of Tl or Pb is typically about 10% too narrow.", "With spin–orbit coupling a gap in r²SCAN is usually too narrow, so it needn't be nearer the real one than the gap without."], "values": {"filled_shells": {"Pb 6s": {"electrons_per_atom": 1.9, "centre_eV": -5.26, "lower_mark_eV": -6.9, "upper_mark_eV": -0.3}, "Pb 6p": {"electrons_per_atom": 0.8, "centre_eV": -2.88, "lower_mark_eV": -3.8, "upper_mark_eV": -0.9}, "Br 4p": {"electrons_per_atom": 5.5, "centre_eV": -0.8, "lower_mark_eV": -2.1, "upper_mark_eV": -0.1}, "F 2p": {"electrons_per_atom": 5.7, "centre_eV": -2.98, "lower_mark_eV": -4.2, "upper_mark_eV": -2.1}}, "shares_within_0.3_eV_of_the_valence_band_top_percent": {"Br 4p": 70, "Pb 6s": 16, "F 2p": 12, "Pb 6p": 1, "the rest": 1}, "shares_within_0.3_eV_of_the_conduction_band_bottom_percent": {"Pb 6p": 77, "Br 4p": 2, "F 2p": 1, "the rest": 20}, "shares_of_the_highest_filled_state_percent": {"Br 4p": 74, "Pb 6s": 16, "F 2p": 9, "Pb 6p": 1, "the rest": 1}, "shares_of_the_lowest_empty_state_percent": {"Pb 6p": 78, "Br 4p": 1, "the rest": 21}}, "structure": {"cell": {"a": 4.114, "c": 6.664}, "sites": [["Na", "1a", 0, 0, 0], ["Pb", "1b", 0.5, 0.5, 0.3343], ["Br", "1a", 0, 0, 0.571], ["F", "2c", 0.5, 0, 0.1372]], "relaxed_in": "r²SCAN", "starting_structure": "a calculated one from the Alexandria database"}, "ground_state": {"method": "r²SCAN", "program": "our DFT code", "energy_above_hull_meV_per_atom": 11, "magnetic_order": "none"}, "run_times": {"this_property": ["Our DFT code, r²SCAN single point with density of states (5 atoms, 144 k-points, 1,764-point k-mesh for the density of states): 33 s on 4 vCPUs (Intel Xeon)."]}}